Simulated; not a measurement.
{"material": "ErAs on SiGe(001)", "family": "metallic compounds on silicon and germanium", "design": {"semiconductor": "SiGe", "face": "(001)", "contact": "ErAs"}, "name": "ErAs on SiGe(001)", "semiconductor": "SiGe", "semiconductor_face": "(001)", "contact": "ErAs", "contact_structure": "rock salt", "contact_space_group": "Fm-3m", "spin": "none, so any magnetic order is left out", "terminating_element": null, "segregated_element": null, "method": "Periodic cells of alternating semiconductor and contact, each with two interfaces and its own orientation of the contact, which takes the strain. The learned potential PET-MAD chose each cell's endings and arrangement. Our DFT code then relaxed all but the semiconductor's middle in r²SCAN (PAW, 480 eV). A barrier joins r²SCAN's Fermi level to the bulk's HSE06 band edges through the electrostatic potential in that middle, with spin–orbit coupling in the valence edge. It and the interface energy are means of the cell's two interfaces. The interface energy is against the bulk semiconductor and the strained contact, whose strain energy is the learned potential's, at the chemical potentials given, which are in the middle of any range that is left free, and against the pure element for any added atoms. That with no reservoir has each cell at the potentials that favour it least, of those that the two crystals allow. A relaxation has settled once its forces are under 0.12 eV/Å and the next step promises under 0.03 eV, or once they are under 0.35 eV/Å and two steps have gained under 0.03 eV.", "check_against_measurements": {"summary": "This method failed its comparison with measurements on such contacts. Against published barriers of 12 compound contacts on Si and Ge, half of them sputtered nitrides and most with one reading, it was 0.30 eV off (root mean square). The difference between two contacts was 0.36 eV off, which is worse than the 0.26 eV of predicting none, and had the right sign in only 7 of 18 pairs that differ by 0.2 eV or more. Three of the nitrides, including the worst miss, had an amorphous layer at the interface, which the calculation lacks, but it fails without them too. SiGe and interface energies are unchecked. So these values are this method's, and aren't known to be a real contact's.", "properties": {}}, "known_limit": "Where our DFT code holds a lanthanide's 4f shell in the core, it uses pslibrary's PAW files with an added f projector. That projector was set by agreement with VASP, so a repeat in VASP isn't wholly independent.", "notes": ["arsenic's chemical potential is against its layers as r²SCAN relaxed them, which lie much further apart than in grey arsenic", "the 4f electrons of Er are held in the core, as for a trivalent atom", "every interface is clean and at 0 K; the search lets the outer 3 to 4 Å of each crystal mix, which for a reactive metal can take up most or all of the contact, as that may be only 11 Å thick", "the search is short and can miss the lowest arrangement, and the barriers have no image lowering or band bending", "the k-mesh is shifted to leave out the zone's centre, so states at a band's very edge aren't sampled; a negative barrier means that the Fermi level lies in the band, and its size is rough", "VASP supplied the band edges' small steps from the k-mesh to the true extrema, and the spin–orbit shift", "the learned potential was given Y in place of Er", "SiGe is an ordered crystal, which stands for the alloy with equal parts"], "caution": "Some of these results are doubtful; see the notes after them.", "electron_barrier_eV": 0.3, "hole_barrier_eV": 0.73, "hse06_band_gap_eV": 1.03, "interface_energy_J_per_m2": 0.95, "interface_energy_with_no_reservoir_J_per_m2": 2.09, "values_are": "means over the cells", "cells_without_a_result": 0, "barrier_standard_error_eV": 0.16, "barrier_standard_error_is": "from the difference between a cell's two interfaces", "chemical_potentials_against_the_elements_eV": {"Si": 0.01, "Ge": 0.01, "Er": -1.8, "As": -1.8}, "cells": [{"contact_face": "(110)", "contact_strains_percent": [2.4, -3.5], "area_angstrom2": 92.2, "formula": "As21Er28Ge60Si55", "electron_barrier_eV": 0.45, "hole_barrier_eV": 0.59, "interface_energy_J_per_m2": 1.06, "rough_electron_barriers_at_the_semiconductors_upper_and_lower_faces_from_the_field_in_its_middle_eV": [0.53, 0.36], "k_mesh": [4, 2, 1], "largest_force_eV_per_angstrom": 0.067, "relaxation_settled": true, "thickest_mixed_layer_angstrom": 0.1, "contact_atoms": 49, "contact_atoms_over_3.6_angstrom_from_the_semiconductors": 28, "structure_from_the_learned_potential": {"lattice_angstrom": [[7.841, 0.0, 0.0], [0.0, 11.762, 0.0], [-1.963, -4.572, 39.892]], "species": ["Er", "Er", "As", "As", "As", "As", "Er", "Er", "Er", "Er", "Er", "Er", "Ge", "Ge", "Ge", "Ge", "Ge", "Ge", "Si", "Si", "Si", "Si", "Si", "Si", "Ge", "Ge", "Ge", "Ge", "Ge", "Ge", "Si", "Si", "Si", "Si", "Si", "Si", "Ge", "Ge", "Ge", "Ge", "Ge", "Ge", "Si", "Si", "Si", "Si", "Si", "Si", "Ge", "Ge", "Ge", "Ge", "Ge", "Ge", "Si", "Si", "Si", "Si", "Si", "Si", "Ge", "Ge", "Ge", "Ge", "Ge", "Ge", "Si", "Si", "Si", "Si", "Si", "Si", "Ge", "Ge", "Ge", "Ge", "Ge", "Ge", "Si", "Si", "Si", "Si", "Si", "Si", "Ge", "Ge", "Ge", "Ge", "Ge", "Ge", "Si", "Si", "Si", "Si", "Si", "Si", "Ge", "Ge", "Ge", "Ge", "Ge", "Ge", "Si", "Si", "Si", "Si", "Si", "Si", "Ge", "Ge", "Ge", "Ge", "Ge", "Ge", "Si", "Si", "Si", "Si", "Si", "Si", "Ge", "Ge", "Ge", "Ge", "Ge", "Ge", "As", "Si", "Er", "Er", "Er", "Er", "Er", "Er", "As", "As", "As", "As", "Er", "Er", "Er", "As", "Er", "As", "Er", "As", "Er", "As", "Er", "As", "Er", "As", "Er", "As", "Er", "As", "Er", "As", "Er", "As", "Er", "As", "Er", "As"], "cartesian_positions_angstrom": [[1.951, 3.942, -16.507], [5.876, 3.942, -16.507], [5.876, 1.069, -16.319], [1.954, 1.069, -16.319], [1.953, 6.821, -16.318], [5.875, 6.821, -16.318], [5.876, 9.824, -16.106], [1.948, 9.825, -16.106], [3.915, 6.391, -14.235], [7.836, 6.39, -14.234], [3.916, 1.483, -14.23], [7.836, 1.484, -14.23], [1.967, 3.935, -13.51], [5.887, 3.935, -13.51], [5.884, 11.116, -13.156], [1.963, 11.116, -13.156], [5.882, 8.495, -13.142], [1.961, 8.495, -13.142], [3.929, 3.929, -12.03], [7.85, 3.929, -12.03], [7.844, 11.582, -11.738], [3.923, 11.582, -11.739], [7.843, 8.03, -11.729], [3.923, 8.03, -11.73], [3.925, 1.965, -10.543], [7.846, 1.965, -10.543], [7.844, 5.885, -10.537], [3.923, 5.885, -10.537], [3.92, 9.808, -10.167], [7.84, 9.808, -10.167], [5.884, 1.97, -9.119], [1.964, 1.97, -9.119], [1.962, 5.879, -9.113], [5.882, 5.879, -9.113], [1.959, 9.808, -8.852], [5.88, 9.808, -8.852], [5.882, 3.922, -7.694], [1.962, 3.922, -7.694], [1.96, 7.781, -7.605], [1.961, 0.07, -7.604], [5.882, 0.07, -7.604], [5.881, 7.781, -7.604], [3.921, 0.025, -6.226], [3.921, 3.921, -6.277], [3.92, 7.819, -6.226], [0.0, 0.025, -6.226], [0.001, 3.921, -6.277], [-0.001, 7.819, -6.226], [3.921, 1.96, -4.852], [3.921, 5.881, -4.852], [3.921, 9.802, -4.852], [0.0, 1.96, -4.852], [0.0, 5.881, -4.852], [0.0, 9.802, -4.852], [5.881, 9.802, -3.465], [5.881, 1.96, -3.465], [5.881, 5.881, -3.465], [1.96, 9.802, -3.465], [1.96, 1.96, -3.465], [1.96, 5.881, -3.465], [5.881, 0.0, -2.079], [5.881, 3.921, -2.079], [5.881, 7.841, -2.079], [1.96, 0.0, -2.079], [1.96, 3.921, -2.079], [1.96, 7.841, -2.079], [0.0, 7.841, -0.693], [0.0, 0.0, -0.693], [0.0, 3.921, -0.693], [3.921, 7.841, -0.693], [3.921, 0.0, -0.693], [3.921, 3.921, -0.693], [0.0, 9.802, 0.693], [0.0, 1.96, 0.693], [0.0, 5.881, 0.693], [3.921, 9.802, 0.693], [3.921, 1.96, 0.693], [3.921, 5.881, 0.693], [1.96, 5.881, 2.079], [1.96, 9.802, 2.079], [1.96, 1.96, 2.079], [5.881, 5.881, 2.079], [5.881, 9.802, 2.079], [5.881, 1.96, 2.079], [1.96, 7.841, 3.465], [1.96, 0.0, 3.465], [1.96, 3.921, 3.465], [5.881, 7.841, 3.465], [5.881, 0.0, 3.465], [5.881, 3.921, 3.465], [3.921, 3.921, 4.852], [3.921, 7.841, 4.852], [3.921, 0.0, 4.852], [7.841, 3.921, 4.852], [7.841, 7.841, 4.852], [7.841, 0.0, 4.852], [3.944, 5.902, 6.263], [3.946, 9.769, 6.242], [3.936, 1.969, 6.226], [7.82, 5.902, 6.263], [7.816, 9.769, 6.242], [7.825, 1.969, 6.227], [1.959, 1.992, 7.564], [1.96, 9.7, 7.573], [1.961, 5.964, 7.613], [5.879, 1.98, 7.65], [5.88, 9.749, 7.693], [5.881, 5.885, 7.723], [1.959, 11.698, 8.784], [1.961, 3.994, 8.898], [5.878, 11.755, 8.999], [5.882, 3.911, 9.112], [1.96, 7.849, 9.154], [5.88, 7.819, 9.217], [0.091, 11.706, 10.231], [3.824, 11.707, 10.235], [3.821, 3.933, 10.395], [0.099, 3.938, 10.396], [0.022, 7.845, 10.678], [3.895, 7.846, 10.679], [3.363, 1.845, 11.538], [0.545, 1.847, 11.534], [0.276, 10.056, 11.962], [3.63, 10.053, 11.962], [3.752, 5.703, 12.088], [0.152, 5.702, 12.094], [5.873, 10.936, 12.969], [5.871, 5.102, 13.127], [5.87, 7.993, 13.19], [5.872, 2.186, 13.251], [1.949, 7.948, 13.217], [1.947, 3.341, 13.387], [7.788, 11.078, 15.178], [3.953, 11.079, 15.179], [3.92, 8.17, 15.254], [7.823, 8.171, 15.255], [3.902, 2.341, 15.273], [7.841, 2.342, 15.276], [7.714, 5.301, 15.388], [4.027, 5.299, 15.391], [1.951, 2.329, 17.338], [5.872, 11.123, 17.234], [1.952, 8.165, 17.336], [5.872, 5.258, 17.492], [5.872, 2.326, 17.362], [1.951, 11.124, 17.2], [5.872, 8.181, 17.364], [1.951, 5.251, 17.4], [7.84, 11.13, 19.327], [3.908, 8.185, 19.429], [7.85, 5.252, 19.555], [3.909, 2.319, 19.433], [3.905, 11.13, 19.327], [7.836, 8.185, 19.428], [3.895, 5.251, 19.555], [7.834, 2.319, 19.432], [5.872, 8.2, 21.528], [1.952, 5.254, 21.741], [5.871, 2.306, 21.529], [1.951, 11.134, 21.397], [1.952, 8.2, 21.53], [5.872, 5.254, 21.73], [1.95, 2.305, 21.531], [5.872, 11.134, 21.391]]}, "structure_relaxed_in_r2scan": {"lattice_angstrom": [[7.841, 0.0, 0.0], [0.0, 11.762, 0.0], [-1.969, -4.547, 39.654]], "species": ["Er", "Er", "As", "As", "As", "As", "Er", "Er", "Er", "Er", "Er", "Er", "Ge", "Ge", "Ge", "Ge", "Ge", "Ge", "Si", "Si", "Si", "Si", "Si", "Si", "Ge", "Ge", "Ge", "Ge", "Ge", "Ge", "Si", "Si", "Si", "Si", "Si", "Si", "Ge", "Ge", "Ge", "Ge", "Ge", "Ge", "Si", "Si", "Si", "Si", "Si", "Si", "Ge", "Ge", "Ge", "Ge", "Ge", "Ge", "Si", "Si", "Si", "Si", "Si", "Si", "Ge", "Ge", "Ge", "Ge", "Ge", "Ge", "Si", "Si", "Si", "Si", "Si", "Si", "Ge", "Ge", "Ge", "Ge", "Ge", "Ge", "Si", "Si", "Si", "Si", "Si", "Si", "Ge", "Ge", "Ge", "Ge", "Ge", "Ge", "Si", "Si", "Si", "Si", "Si", "Si", "Ge", "Ge", "Ge", "Ge", "Ge", "Ge", "Si", "Si", "Si", "Si", "Si", "Si", "Ge", "Ge", "Ge", "Ge", "Ge", "Ge", "Si", "Si", "Si", "Si", "Si", "Si", "Ge", "Ge", "Ge", "Ge", "Ge", "Ge", "As", "Si", "Er", "Er", "Er", "Er", "Er", "Er", "As", "As", "As", "As", "Er", "Er", "Er", "As", "Er", "As", "Er", "As", "Er", "As", "Er", "As", "Er", "As", "Er", "As", "Er", "As", "Er", "As", "Er", "As", "Er", "As", "Er", "As"], "cartesian_positions_angstrom": [[1.956, 3.926, -16.485], [5.884, 3.926, -16.484], [5.885, 1.068, -16.246], [1.955, 1.068, -16.246], [1.96, 6.783, -16.242], [5.88, 6.783, -16.242], [5.882, 9.81, -16.063], [1.962, 9.81, -16.063], [3.92, 6.32, -14.239], [7.84, 6.312, -14.237], [3.92, 1.527, -14.243], [7.84, 1.532, -14.236], [1.963, 3.923, -13.52], [5.878, 3.923, -13.52], [5.88, 11.081, -13.182], [1.961, 11.081, -13.182], [5.88, 8.527, -13.18], [1.962, 8.527, -13.18], [3.922, 3.923, -11.98], [7.842, 3.922, -11.982], [7.842, 11.598, -11.756], [3.921, 11.598, -11.757], [7.842, 8.009, -11.757], [3.921, 8.011, -11.753], [3.921, 1.956, -10.523], [7.842, 1.955, -10.523], [7.842, 5.889, -10.523], [3.921, 5.889, -10.523], [3.921, 9.805, -10.207], [7.842, 9.803, -10.208], [5.882, 1.958, -9.107], [1.961, 1.958, -9.107], [1.961, 5.886, -9.107], [5.882, 5.886, -9.107], [1.96, 9.804, -8.88], [5.882, 9.804, -8.88], [5.881, 3.922, -7.695], [1.961, 3.921, -7.694], [1.96, 7.789, -7.611], [1.96, 0.055, -7.61], [5.881, 0.055, -7.61], [5.881, 7.789, -7.611], [3.921, 0.021, -6.229], [3.921, 3.921, -6.275], [3.921, 7.821, -6.23], [0.0, 0.021, -6.229], [0.0, 3.921, -6.275], [0.0, 7.822, -6.229], [3.921, 1.96, -4.852], [3.921, 5.881, -4.852], [3.921, 9.802, -4.852], [0.0, 1.96, -4.852], [0.0, 5.881, -4.852], [0.0, 9.802, -4.852], [5.881, 9.802, -3.465], [5.881, 1.96, -3.465], [5.881, 5.881, -3.465], [1.96, 9.802, -3.465], [1.96, 1.96, -3.465], [1.96, 5.881, -3.465], [5.881, 0.0, -2.079], [5.881, 3.921, -2.079], [5.881, 7.841, -2.079], [1.96, 0.0, -2.079], [1.96, 3.921, -2.079], [1.96, 7.841, -2.079], [0.0, 7.841, -0.693], [0.0, 0.0, -0.693], [0.0, 3.921, -0.693], [3.921, 7.841, -0.693], [3.921, 0.0, -0.693], [3.921, 3.921, -0.693], [0.0, 9.802, 0.693], [0.0, 1.96, 0.693], [0.0, 5.881, 0.693], [3.921, 9.802, 0.693], [3.921, 1.96, 0.693], [3.921, 5.881, 0.693], [1.96, 5.881, 2.079], [1.96, 9.802, 2.079], [1.96, 1.96, 2.079], [5.881, 5.881, 2.079], [5.881, 9.802, 2.079], [5.881, 1.96, 2.079], [1.96, 7.841, 3.465], [1.96, 0.0, 3.465], [1.96, 3.921, 3.465], [5.881, 7.841, 3.465], [5.881, 0.0, 3.465], [5.881, 3.921, 3.465], [3.921, 3.921, 4.852], [3.921, 7.841, 4.852], [3.921, 0.0, 4.852], [7.841, 3.921, 4.852], [7.841, 7.841, 4.852], [7.841, 0.0, 4.852], [3.945, 5.903, 6.252], [3.946, 9.772, 6.254], [3.936, 1.963, 6.24], [7.814, 5.903, 6.252], [7.813, 9.772, 6.254], [7.822, 1.963, 6.239], [1.958, 1.98, 7.582], [1.958, 9.719, 7.59], [1.958, 5.95, 7.586], [5.879, 1.948, 7.678], [5.879, 9.763, 7.72], [5.879, 5.888, 7.717], [1.957, 11.71, 8.84], [1.958, 3.997, 8.893], [5.877, 11.742, 9.087], [5.878, 3.911, 9.092], [1.957, 7.829, 9.138], [5.878, 7.818, 9.222], [0.111, 11.69, 10.328], [3.803, 11.691, 10.329], [3.819, 3.934, 10.384], [0.095, 3.935, 10.383], [0.041, 7.858, 10.669], [3.872, 7.857, 10.667], [3.332, 1.882, 11.578], [0.579, 1.882, 11.577], [0.432, 9.986, 12.016], [3.477, 9.984, 12.014], [3.76, 5.709, 12.08], [0.149, 5.709, 12.081], [5.875, 11.072, 13.056], [5.874, 5.172, 13.138], [5.873, 8.104, 13.197], [5.874, 2.196, 13.292], [1.953, 7.833, 13.27], [1.953, 3.362, 13.445], [7.777, 11.066, 15.171], [3.969, 11.067, 15.17], [3.931, 8.163, 15.238], [7.816, 8.163, 15.238], [3.902, 2.372, 15.262], [7.845, 2.372, 15.262], [7.714, 5.315, 15.412], [4.033, 5.315, 15.412], [1.952, 2.337, 17.316], [5.872, 11.133, 17.184], [1.952, 8.17, 17.304], [5.873, 5.27, 17.444], [5.873, 2.339, 17.329], [1.952, 11.144, 17.129], [5.873, 8.201, 17.348], [1.952, 5.266, 17.336], [7.842, 11.142, 19.231], [3.903, 8.193, 19.341], [7.853, 5.26, 19.459], [3.912, 2.329, 19.35], [3.903, 11.142, 19.231], [7.842, 8.193, 19.341], [3.893, 5.26, 19.459], [7.833, 2.329, 19.35], [5.873, 8.208, 21.398], [1.952, 5.262, 21.589], [5.872, 2.308, 21.405], [1.952, 11.141, 21.246], [1.952, 8.21, 21.408], [5.873, 5.258, 21.581], [1.952, 2.31, 21.403], [5.872, 11.138, 21.239]]}}, {"contact_face": "(100)", "contact_strains_percent": [-3.5, -3.5], "area_angstrom2": 61.5, "formula": "As16Er21Ge35Si34", "electron_barrier_eV": 0.16, "hole_barrier_eV": 0.87, "interface_energy_J_per_m2": 0.84, "rough_electron_barriers_at_the_semiconductors_upper_and_lower_faces_from_the_field_in_its_middle_eV": [-0.14, 0.46], "k_mesh": [4, 4, 1], "largest_force_eV_per_angstrom": 0.111, "relaxation_settled": true, "thickest_mixed_layer_angstrom": 0.7, "contact_atoms": 37, "contact_atoms_over_3.6_angstrom_from_the_semiconductors": 22, "structure_from_the_learned_potential": {"lattice_angstrom": [[7.841, 0.0, 0.0], [0.0, 7.841, 0.0], [-1.965, -2.015, 37.673]], "species": ["Er", "Er", "As", "Er", "As", "Er", "As", "As", "As", "As", "Er", "Er", "Er", "Er", "As", "As", "Si", "Ge", "Ge", "Ge", "Si", "Er", "Si", "Si", "Si", "Si", "Ge", "Ge", "Ge", "Ge", "Si", "Si", "Si", "Si", "Ge", "Ge", "Ge", "Ge", "Si", "Si", "Si", "Si", "Ge", "Ge", "Ge", "Ge", "Si", "Si", "Si", "Si", "Ge", "Ge", "Ge", "Ge", "Si", "Si", "Si", "Si", "Ge", "Ge", "Ge", "Ge", "Si", "Si", "Si", "Si", "Ge", "Ge", "Ge", "Ge", "Si", "Si", "Si", "Si", "Ge", "Ge", "Ge", "Ge", "Si", "Si", "Si", "Si", "Ge", "Ge", "Ge", "Ge", "Er", "Er", "Er", "Er", "Er", "Er", "Er", "Er", "As", "As", "As", "As", "Er", "Er", "Er", "Er", "As", "As", "As", "As"], "cartesian_positions_angstrom": [[1.958, 3.962, -16.465], [5.886, 3.963, -16.461], [0.001, 2.021, -16.375], [5.882, 0.041, -16.406], [3.922, 5.9, -16.378], [1.964, 0.041, -16.405], [0.001, 5.904, -16.368], [3.922, 2.026, -16.375], [1.989, 0.042, -13.524], [5.865, 0.042, -13.524], [0.007, 1.929, -13.451], [3.928, 5.955, -13.459], [3.927, 1.964, -13.459], [0.007, 6.004, -13.431], [5.887, 3.96, -12.82], [1.964, 3.96, -12.814], [0.01, 3.957, -11.202], [3.922, 6.659, -10.48], [7.845, 1.626, -10.46], [3.924, 1.223, -10.47], [7.844, 6.184, -10.436], [3.916, 3.94, -10.392], [5.913, 5.99, -9.083], [1.93, 5.988, -9.081], [1.954, 1.867, -9.061], [5.892, 1.868, -9.061], [5.856, 3.93, -7.709], [1.989, 3.928, -7.706], [5.884, 7.844, -7.554], [1.959, 7.842, -7.554], [3.922, 3.924, -6.261], [3.921, -0.002, -6.213], [0.0, 3.924, -6.31], [0.001, 0.001, -6.205], [3.921, 5.881, -4.852], [3.921, 1.96, -4.852], [0.0, 5.881, -4.852], [0.0, 1.96, -4.852], [5.881, 1.96, -3.465], [5.881, 5.881, -3.465], [1.96, 1.96, -3.465], [1.96, 5.881, -3.465], [5.881, 3.921, -2.079], [5.881, 0.0, -2.079], [1.96, 3.921, -2.079], [1.96, 0.0, -2.079], [0.0, 0.0, -0.693], [0.0, 3.921, -0.693], [3.921, 0.0, -0.693], [3.921, 3.921, -0.693], [0.0, 1.96, 0.693], [0.0, 5.881, 0.693], [3.921, 1.96, 0.693], [3.921, 5.881, 0.693], [1.96, 5.881, 2.079], [1.96, 1.96, 2.079], [5.881, 5.881, 2.079], [5.881, 1.96, 2.079], [1.96, 0.0, 3.465], [1.96, 3.921, 3.465], [5.881, 0.0, 3.465], [5.881, 3.921, 3.465], [3.921, 3.921, 4.852], [3.921, 0.0, 4.852], [7.841, 3.921, 4.852], [7.841, 0.0, 4.852], [3.92, 5.88, 6.241], [3.92, 1.959, 6.242], [7.84, 5.88, 6.241], [7.84, 1.959, 6.242], [1.959, 5.876, 7.634], [5.879, 5.876, 7.634], [5.879, 1.955, 7.634], [1.959, 1.955, 7.634], [1.958, 7.835, 9.014], [5.878, 7.835, 9.014], [1.958, 3.914, 9.014], [5.878, 3.914, 9.014], [7.838, 7.83, 10.407], [3.917, 7.83, 10.407], [7.838, 3.909, 10.408], [3.918, 3.909, 10.407], [7.831, 1.95, 11.964], [7.831, 5.87, 11.964], [3.911, 5.87, 11.964], [3.911, 1.95, 11.963], [5.872, 7.832, 12.59], [1.952, 7.832, 12.59], [5.872, 3.911, 12.59], [1.952, 3.911, 12.59], [7.833, 5.873, 15.398], [3.913, 1.952, 15.398], [3.912, 5.873, 15.398], [7.833, 1.952, 15.397], [5.872, 7.834, 15.4], [1.952, 7.834, 15.4], [5.872, 3.913, 15.401], [1.952, 3.913, 15.4], [1.956, 3.912, 18.343], [1.956, 7.827, 18.343], [5.876, 3.912, 18.344], [5.876, 7.826, 18.341], [7.836, 5.87, 18.31], [7.835, 1.95, 18.306], [3.915, 5.87, 18.31], [3.916, 1.95, 18.308]]}, "structure_relaxed_in_r2scan": {"lattice_angstrom": [[7.841, 0.0, 0.0], [0.0, 7.841, 0.0], [-1.967, -2.007, 37.496]], "species": ["Er", "Er", "As", "Er", "As", "Er", "As", "As", "As", "As", "Er", "Er", "Er", "Er", "As", "As", "Si", "Ge", "Ge", "Ge", "Si", "Er", "Si", "Si", "Si", "Si", "Ge", "Ge", "Ge", "Ge", "Si", "Si", "Si", "Si", "Ge", "Ge", "Ge", "Ge", "Si", "Si", "Si", "Si", "Ge", "Ge", "Ge", "Ge", "Si", "Si", "Si", "Si", "Ge", "Ge", "Ge", "Ge", "Si", "Si", "Si", "Si", "Ge", "Ge", "Ge", "Ge", "Si", "Si", "Si", "Si", "Ge", "Ge", "Ge", "Ge", "Si", "Si", "Si", "Si", "Ge", "Ge", "Ge", "Ge", "Si", "Si", "Si", "Si", "Ge", "Ge", "Ge", "Ge", "Er", "Er", "Er", "Er", "Er", "Er", "Er", "Er", "As", "As", "As", "As", "Er", "Er", "Er", "Er", "As", "As", "As", "As"], "cartesian_positions_angstrom": [[1.959, 3.958, -16.426], [5.885, 3.958, -16.424], [0.001, 2.015, -16.311], [5.881, 0.036, -16.36], [3.921, 5.896, -16.31], [1.963, 0.036, -16.36], [0.001, 5.9, -16.304], [3.922, 2.02, -16.309], [1.964, 0.036, -13.437], [5.879, 0.036, -13.437], [0.001, 1.927, -13.481], [3.922, 5.982, -13.484], [3.922, 1.929, -13.482], [0.001, 5.989, -13.464], [5.864, 3.955, -12.85], [1.98, 3.955, -12.848], [0.006, 3.941, -11.196], [3.921, 6.644, -10.493], [7.842, 1.575, -10.508], [3.921, 1.235, -10.487], [7.842, 6.205, -10.475], [3.92, 3.939, -10.471], [5.914, 5.987, -9.09], [1.928, 5.986, -9.09], [1.946, 1.874, -9.076], [5.896, 1.875, -9.076], [5.844, 3.931, -7.72], [1.998, 3.93, -7.72], [5.887, 7.847, -7.57], [1.955, 7.847, -7.57], [3.921, 3.925, -6.265], [3.921, -0.002, -6.219], [0.0, 3.922, -6.312], [0.0, 0.001, -6.205], [3.921, 5.881, -4.852], [3.921, 1.96, -4.852], [0.0, 5.881, -4.852], [0.0, 1.96, -4.852], [5.881, 1.96, -3.465], [5.881, 5.881, -3.465], [1.96, 1.96, -3.465], [1.96, 5.881, -3.465], [5.881, 3.921, -2.079], [5.881, 0.0, -2.079], [1.96, 3.921, -2.079], [1.96, 0.0, -2.079], [0.0, 0.0, -0.693], [0.0, 3.921, -0.693], [3.921, 0.0, -0.693], [3.921, 3.921, -0.693], [0.0, 1.96, 0.693], [0.0, 5.881, 0.693], [3.921, 1.96, 0.693], [3.921, 5.881, 0.693], [1.96, 5.881, 2.079], [1.96, 1.96, 2.079], [5.881, 5.881, 2.079], [5.881, 1.96, 2.079], [1.96, 0.0, 3.465], [1.96, 3.921, 3.465], [5.881, 0.0, 3.465], [5.881, 3.921, 3.465], [3.921, 3.921, 4.852], [3.921, 0.0, 4.852], [7.841, 3.921, 4.852], [7.841, 0.0, 4.852], [3.92, 5.88, 6.249], [3.92, 1.96, 6.249], [7.841, 5.88, 6.249], [7.841, 1.96, 6.249], [1.96, 5.877, 7.646], [5.88, 5.877, 7.646], [5.88, 1.957, 7.645], [1.96, 1.957, 7.646], [1.958, 7.837, 9.035], [5.879, 7.837, 9.034], [1.958, 3.916, 9.035], [5.879, 3.916, 9.035], [7.838, 7.834, 10.441], [3.918, 7.834, 10.441], [7.838, 3.913, 10.442], [3.918, 3.914, 10.441], [7.832, 1.954, 12.09], [7.833, 5.874, 12.092], [3.912, 5.874, 12.092], [3.913, 1.954, 12.089], [5.873, 7.834, 12.644], [1.952, 7.835, 12.643], [5.873, 3.914, 12.645], [1.952, 3.914, 12.643], [7.835, 5.873, 15.378], [3.914, 1.952, 15.378], [3.914, 5.872, 15.377], [7.835, 1.952, 15.376], [5.874, 7.833, 15.381], [1.954, 7.833, 15.381], [5.874, 3.912, 15.382], [1.954, 3.912, 15.381], [1.955, 3.914, 18.268], [1.955, 7.828, 18.269], [5.875, 3.914, 18.27], [5.875, 7.829, 18.267], [7.836, 5.871, 18.254], [7.836, 1.95, 18.241], [3.915, 5.871, 18.254], [3.915, 1.95, 18.242]]}}], "notes_on_the_results": {"notes": ["at electron barriers under 0.13 eV the Fermi level is inside r²SCAN's own conduction band, whose electrons may hold the barrier up", "the search could add or remove atoms at the chemical potentials given, as if from a reservoir, and the interface energy includes what that gained; had the two crystals been their only source, with pure elements left over, the same cells would give 2.09 J/m², or less if those elements reacted in turn"]}, "run_times": ["structure search with the learned potential PET-MAD, 4 runs (106 to 165 atoms): 472 to 820 s each on 16 vCPUs (AMD EPYC).", "r²SCAN relaxation in our DFT code, 2 runs (106 to 164 atoms): 121 to 276 s each on 16 vCPUs (Intel Xeon).", "r²SCAN single point in our DFT code (164 atoms): 817 s on 16 vCPUs (AMD EPYC).", "r²SCAN single point in our DFT code (106 atoms): 105 s on 16 vCPUs (AMD EPYC)."]}